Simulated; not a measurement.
{"formula": "CaSiO3", "space_group": "P-1", "property": "point defect", "of": {"defect": "O vacancy", "site": ["O", "2i", 0.2358, 0.6328, 0.5199]}, "method": {"name": "DD-RSH-CAM supercell at one k-point, with the atoms held where r²SCAN left them after a search in PBEsol, and corrected for its size", "program": "VASP 6.6.1, with our DFT code for the band gap and the permittivities, and pydefect 0.10.1 for the correction", "known_error": "Seven anion vacancies' levels were 0.2 eV from measured ones on average."}, "notes": ["Only the nearest neighbours are listed, so longer bonds may be left out.", "In our tests on nine oxides of Zn, Cd or main-group metals, DD-RSH-CAM's gap was always wider than the measured one, by 0.7 eV on average. So this gap may be too wide, and levels may lie nearer one edge or both than is given.", "The remaining notes are on the crystal's structure and ground state.", "The gap in r²SCAN is typically 20 to 30% too narrow, by our tests."], "caution": "Some of these results are doubtful; see the notes after them.", "structure": {"cell": {"a": 7.075, "b": 7.32, "c": 7.925, "alpha": 103.42, "beta": 95.33, "gamma": 90.05}, "sites": [["Ca", "2i", 0.0289, 0.2509, 0.0054], ["Ca", "2i", 0.2602, 0.9235, 0.6996], ["Ca", "2i", 0.2633, 0.4293, 0.7039], ["Si", "2i", 0.2302, 0.5462, 0.3152], ["Si", "2i", 0.2308, 0.1119, 0.3149], ["Si", "2i", 0.4434, 0.7763, 0.103], ["O", "2i", 0.0346, 0.5634, 0.1983], ["O", "2i", 0.0357, 0.036, 0.1963], ["O", "2i", 0.2348, 0.1266, 0.5183], ["O", "2i", 0.2358, 0.6328, 0.5199], ["O", "2i", 0.2724, 0.3208, 0.2801], ["O", "2i", 0.2998, 0.731, 0.9288], ["O", "2i", 0.3298, 0.2267, 0.9021], ["O", "2i", 0.4063, 0.6293, 0.2296], ["O", "2i", 0.4075, 0.9877, 0.2273]], "relaxed_in": "r²SCAN", "starting_structure": "a measured one from the Crystallography Open Database"}, "values": {"host_band_gap_eV": 9.05, "stable_charges": [2, 0, -1], "transition_levels": [{"charges": "+2/0", "above_valence_band_eV": 4.9, "below_conduction_band_eV": 4.16}, {"charges": "0/-1", "above_valence_band_eV": 8.47, "below_conduction_band_eV": 0.58}]}, "ground_state": {"method": "r²SCAN", "program": "our DFT code", "energy_above_hull_meV_per_atom": 0, "magnetic_order": "none"}, "notes_on_the_results": {"notes": ["Charges from +2 to −2 were calculated, in a supercell of 60 atoms whose images lie 9.5 Å apart. There, at one mean-value k-point, away from Γ, VASP relaxed twelve defect structures with PBEsol, and then, with r²SCAN, the best at each charge that the defect held. A relaxation stops, often at its first step in the second functional, once it is predicted to gain under 4 meV more in the first or 8 meV in the second, and that gain is counted. One that runs out of steps may have up to 50 meV left. The size correction (after Kumagai and Oba) uses a static permittivity of 6.8 to 7.3 by axis. Of three sites it is on the one that is lowest at a charge of +2, by 0.67 and 2.11 eV in PBEsol. Its other charges were started only there, and on another site its levels may differ. Of the nine sites that O has, only three were calculated.", "VASP then ran DD-RSH-CAM on five of the defect's structures and on the perfect cell, with the atoms held. Those are the states that were stable in r²SCAN or might become so, and the hybrid hasn't tested any other charge. The valence-band top is the perfect cell's highest level, moved by r²SCAN's step from its k-point to the true top, and the gap of 9.1 eV is DD-RSH-CAM's by our DFT code. DD-RSH-CAM's share of exact exchange falls from 100% at short range to 37% at long range, which is the inverse of the crystal's electronic permittivity, and is half way between at 0.3 Å.", "As the Fermi level rises through the gap, the defect's charge goes from +2 to 0, then −1. (+2/0) lies 4.90 eV above the valence-band top and 4.16 eV below the conduction-band bottom. It takes more than one electron at once (negative U), and there the charge +1 lies 0.45 eV higher. (0/−1) lies 8.47 eV above the valence-band top and 0.58 eV below the conduction-band bottom.", "Counting from the valence-band top, the study from r²SCAN's energies, in HSE06's gap of 6.7 eV, has (+2/0) at 3.19 eV; (0/−1) at 6.45 eV. That puts (+2/0) 3.47 eV and (0/−1) 0.21 eV below HSE06's conduction-band bottom.", "At a charge of +2, one Si atom nearby moves 1.3 Å away from the site, and then has 4 O at 1.60 to 1.73 Å. At a charge of 0, its nearest Si (at first 1.60 Å away) moves about 0.2 Å inwards. At a charge of −1, with one unpaired electron and 45% of the atoms' spin on two Ca and one O, its nearest Si (at first 1.60 Å away) moves about 0.25 Å inwards.", "At a charge of 0, DD-RSH-CAM leaves a force of 1.2 eV/Å, net of any in the perfect cell, on an atom, so that state might gain up to some tenths of an eV by relaxing."]}, "run_times": {"this_property": ["Our DFT code, r²SCAN DFPT permittivity and Born charges with their ground state (30 atoms, 24 k-points, further k-points of its own for the field's response): 25 s on 16 vCPUs (AMD EPYC).", "Our DFT code, RPA@r²SCAN dielectric matrix at one q-point with its ground state (30 atoms, 2 k-points, 1,658 empty bands, 150 eV screening cutoff): 55 s on 16 vCPUs (AMD EPYC).", "Our DFT code, DD-RSH-CAM single point (30 atoms, 18 k-points): 3.3 min on 16 vCPUs (AMD EPYC).", "Our DFT code, DD-RSH-CAM's screened stand-in single point with band energies (30 atoms, 18 k-points, bands at 1 k-point): 3.1 min on 16 vCPUs (AMD EPYC).", "Our DFT code, r²SCAN single point (30 atoms, 24 k-points): 17 s on 4 vCPUs (AMD EPYC).", "Our DFT code, HSE06 single point with band energies (30 atoms, 18 k-points, bands at 1 k-point): 2.3 min on 16 vCPUs (AMD EPYC).", "Our DFT code, r²SCAN single point with band energies (30 atoms, 48 k-points, bands at 4 k-points): 10 s on 16 vCPUs (AMD EPYC).", "Our DFT code, r²SCAN DFPT Γ-point phonons, permittivity and Born charges with their ground state (30 atoms, 24 k-points, further k-points of its own for the field's response): 79 s on 16 vCPUs (Intel Xeon).", "pydefect, finite-size charge corrections, 18 runs: 2 to 3 s each on 4 vCPUs, summing to 40 s.", "Its runs, timed or not, include those on the perfect crystal, and the semilocal search for the defect's structures."]}}